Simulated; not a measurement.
{"material": "amorphous La₆₃Nb₃₇ oxide", "nominal_atomic_percent": {"La": 21.95, "Nb": 12.89, "O": 65.16}, "how_its_cells_were_made": "The learned potential PET-MAD-S 1.6 cooled 6 melts of about 100 atoms (starting temperature 3900 to 4300 K) at 86 to 94 K/ps, with its pressure corrected to DFT's, to 45% of their starting temperature, and then to 300 K in a few ps. VASP, in r²SCAN+rVV10 without spin, then relaxed each glass's atoms and volume at 0 K. Springs kept the hot anions from pairing. So fast a quench leaves more disorder than a real glass has, and the composition may really crystallise or unmix.", "cell": "Number 2 of 6. One cell's values scatter about the glass's.", "atoms_in_the_cell": {"La": 21, "Nb": 13, "O": 64}, "structure": {"method": "A learned potential's quench, last relaxed in r²SCAN+rVV10 by our DFT code.", "cubic_cell_side_angstrom": 11.609, "positions_angstrom": {"La": [[0.36, 6.37, 1.32], [1.49, 1.3, 6.62], [11.49, 5.56, 7.28], [3.9, 7.39, 1.47], [1.57, 10.21, 0.21], [3.89, 4.57, 7.18], [6.45, 5.66, 9.41], [5.32, 8.8, 7.34], [9.72, 1.49, 5.75], [0.76, 2.53, 1.32], [9.16, 0.33, 0.34], [2.99, 9.92, 4.1], [5.14, 10.93, 1.17], [4.51, 3.93, 3.37], [7.48, 4.97, 1.0], [2.84, 7.1, 9.6], [3.48, 1.49, 9.65], [6.77, 11.09, 4.52], [8.83, 8.3, 1.72], [8.98, 8.6, 7.06], [9.62, 5.49, 3.97]], "Nb": [[1.56, 9.8, 7.71], [10.96, 11.19, 3.38], [8.03, 2.18, 2.74], [6.94, 8.86, 10.48], [7.11, 3.35, 6.15], [10.09, 11.39, 8.74], [6.19, 7.74, 4.03], [10.73, 8.6, 9.87], [3.9, 4.22, 11.6], [6.89, 0.3, 8.28], [0.41, 7.78, 4.56], [10.2, 3.78, 10.4], [1.29, 4.08, 4.34]], "O": [[1.93, 5.61, 8.14], [2.87, 5.09, 1.42], [4.39, 3.94, 9.74], [1.72, 11.48, 8.61], [6.55, 4.69, 7.31], [9.38, 11.06, 4.47], [3.27, 9.63, 1.78], [3.08, 2.48, 7.57], [11.51, 4.69, 11.34], [9.83, 1.74, 2.98], [7.17, 0.57, 2.22], [1.04, 8.84, 9.59], [8.26, 2.7, 0.94], [5.76, 1.23, 9.35], [0.39, 3.33, 5.79], [6.27, 8.98, 2.67], [10.92, 10.83, 10.42], [2.01, 7.67, 0.22], [2.24, 10.75, 6.18], [1.12, 8.36, 6.28], [5.24, 3.51, 1.05], [7.36, 3.95, 3.16], [10.93, 1.12, 7.79], [8.55, 0.56, 9.61], [7.59, 2.02, 7.34], [0.42, 9.75, 3.94], [2.26, 2.78, 3.33], [5.93, 11.32, 6.76], [8.74, 11.1, 7.29], [5.26, 6.25, 3.23], [0.46, 5.82, 4.89], [8.45, 4.52, 10.44], [0.11, 4.34, 2.81], [4.65, 6.64, 8.2], [4.74, 11.31, 3.49], [3.19, 9.04, 8.25], [9.86, 10.37, 1.93], [7.48, 7.27, 11.42], [10.76, 7.54, 3.09], [4.6, 8.43, 4.99], [4.66, 6.03, 11.24], [8.86, 3.92, 5.66], [3.33, 11.55, 11.42], [7.57, 10.07, 0.18], [10.69, 8.1, 0.05], [5.19, 8.84, 11.09], [2.94, 4.8, 4.93], [6.45, 10.22, 9.06], [9.41, 5.81, 1.64], [7.89, 7.0, 3.62], [0.11, 0.79, 4.66], [1.89, 7.56, 3.44], [2.54, 2.85, 11.41], [7.09, 8.66, 5.59], [9.04, 9.39, 9.49], [10.65, 2.11, 11.16], [7.11, 7.76, 8.69], [5.36, 3.33, 5.4], [7.53, 1.72, 4.7], [10.43, 7.14, 8.77], [10.24, 7.25, 5.73], [10.67, 3.84, 8.66], [0.45, 0.24, 1.79], [11.07, 9.83, 7.88]]}}, "density": {"method": "The volume that VASP's r²SCAN+rVV10 gave after the learned potential's quench.", "known_error": "It was 4% from the measured density (root mean square) in 45 oxide glasses and dense films.", "g_per_cm3": 5.47}, "thermal_conductivity": {"method": "Calculated by the harmonic theory of Allen and Feldman, in r²SCAN+rVV10 without spin, by our plane-wave PAW DFT code. That relaxed the cell's atoms again at its volume, to 0.003 eV/Å, and found its force constants by perturbation theory, at 500 eV and Γ. They were interpolated to 4×4×4 wavevectors, with the long-ranged forces of the Born charges. A mode's diffusivity sums its couplings to the others by the heat flux, and we gave that sum's delta function a Gaussian's standard deviation of 0.94 meV, which is four spacings of the lower half of the modes. The modes have Bose–Einstein statistics, and the structure is frozen at every temperature. Anharmonicity, the long free paths of sound waves, any electrons' heat and a film's interfaces are left out.", "known_error": "It usually reads low, and it failed its check on films. For about 55 bulk oxide glasses at room temperature, it gave a median 0.8 of the measured value, and 0.65 to 1.1 for eight in ten. About a quarter of those were measured as diffusivities, which we multiplied by our own heat capacities. For 19 oxide and nitride films the median was 0.8 too, but that range was 0.5 to 1.6, and it predicted the changes between one laboratory's films no better than assuming none. In–Zn and In–Ga–Zn oxides read 0.45 to 0.75, and no oxide of Hf or Zr could be checked. Other temperatures are nearly unchecked, and the cold values can be much lower still, as Si₃N₄'s was at 100 K.", "at_300_k_w_per_m_k": 0.647, "along_x_y_and_z_at_300_k_w_per_m_k": [0.612, 0.632, 0.697], "by_temperature_w_per_m_k": {"100 K": 0.353, "150 K": 0.467, "200 K": 0.549, "250 K": 0.606, "300 K": 0.647, "400 K": 0.698, "500 K": 0.726, "600 K": 0.743}}, "dielectric_response": {"method": "Perturbation theory in r²SCAN+rVV10 by our DFT code, on a shifted 2×2×2 mesh, with the ions' part from the harmonic modes at Γ. One soft mode can dominate that part in a cell.", "known_error": "These weren't themselves checked against measurements. In 356 oxide cells both constants were a median 2% above those of a method in VASP, whose static constant erred by about 25% against measured oxides. That one was 1.6 to 1.8 times too high for five of nine films with much La or Zr, and only 0.4 to 0.6 of the four highest measured constants, those of Nb₂O₅, SrTa₂O₆, LaLuO₃ and a bismuth borate.", "electronic_dielectric_constant": 4.18, "static_dielectric_constant": 20.3, "mean_born_charges_e": {"La": 4.22, "Nb": 5.46, "O": -2.49}}, "run_times": ["r²SCAN+rVV10 relaxation, perturbation theory with a field and Allen–Feldman sums in our DFT code (98 atoms): 643 s on 16 vCPUs (AMD EPYC)."]}